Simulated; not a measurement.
{"material": "amorphous Sr₀.₇Al₀.₃O₀.₉₉N₀.₁₁ on Ge", "family": "amorphous insulators on silicon, germanium and other cubic channels", "design": {"channel": "Ge", "host": "Sr", "guest": "Al", "share": 0.3, "nitrogen": 0.1}, "what": "one cell of amorphous Sr₀.₇Al₀.₃O₀.₉₉N₀.₁₁", "formula": "Al16Sr37N6O52", "method": "Quenched from the melt with the learned potential PET-MAD, which also gave the vibrations, and relaxed with its cell in r²SCAN (our DFT code). The gap with vibrations is from one snapshot, so its difference from the gap at rest is noisy. A gap is at Γ. It passes over one filled level for every 20 anions, and up to as many empty ones that are spread over fewer than ten atoms. Our DFT code is version 0.2.0, and VASP is version 6.6.1, in our patched build r10. PET-MAD gives forces in two ways, as the gradient of its energy and by a quicker direct prediction, which needn't agree with it. This cell was quenched with the gradient, and the glasses in the method's own check against measurements with the direct forces. The optical permittivity is from r²SCAN in VASP.", "check_against_measurements": {"summary": "This method failed its check, against internal photoemission from one group on 12 channels and photoemission from seven groups on silicon. Between channels, a change in the insulator's conduction edge over the channel's valence edge was 0.68 eV off (root mean square), where 0.5 was allowed and predicting no change gives 0.70. A change of insulator was 0.69 eV off for electrons, against 0.64, and 0.87 for holes, against 0.92. Without silica, both were about twice as far off as predicting no change. Against internal photoemission, the conduction edges of insulators other than silica lay 0.5 eV too low on silicon, on average, and 0.5 eV too high on germanium. Barriers for holes were 0.7 eV too high on average, and Al₂O₃'s and HfO₂'s on silicon 0.9 to 2.3 eV too high. Nine of the alloy channels weren't compared, SiGe among them. The channel's gap, which the barrier for electrons subtracts, is unchecked, as are the density, the permittivity and the bonds.", "properties": {}}, "caveats": ["By our own rule, a cell is partly crystallised if its cations' strongest Bragg peak is over half a perfect crystal's. Glassy ones have 0.15 to 0.4 of it, and some lie between.", "The hybrid's gaps of these glasses can miss those of real films by about 2 eV either way. Silica's is 9.9 eV against a measured 8.9 (Afanas'ev and Stesmans, 2000)."], "quench_ps": 13.8, "partly_crystallised": false, "density_g_cm3": 4.088, "optical_permittivity_zz": 3.325, "gap_ev": {"r2scan": 2.082, "hse06": 2.774, "dielectric_dependent_pbe0": 3.853, "dielectric_dependent_pbe0_with_vibrations": 3.748}, "cations": {"Al": {"anions_around": 4.0, "median_bond_angstrom": 1.792}, "Sr": {"anions_around": 5.514, "median_bond_angstrom": 2.538}}, "largest_force_left_ev_angstrom": 0.016, "structure_from_learned_potential": {"lattice_angstrom": [[12.371, 0.0, 0.0], [0.0, 12.371, 0.0], [0.0, 0.0, 12.371]], "sites_fractional": [["O", 0.0898, 0.0341, 0.8279], ["O", 0.8567, 0.8968, 0.5124], ["Sr", 0.293, 0.4594, 0.9942], ["O", 0.5458, 0.3411, 0.7647], ["Sr", 0.8523, 0.3637, 0.6656], ["Sr", 0.7117, 0.9049, 0.2007], ["Al", 0.819, 0.5799, 0.808], ["Sr", 0.017, 0.1901, 0.9719], ["O", 0.7956, 0.3572, 0.2249], ["Sr", 0.0137, 0.6091, 0.6102], ["N", 0.4457, 0.8593, 0.4879], ["Sr", 0.2382, 0.7591, 0.0733], ["Sr", 0.2215, 0.0347, 0.9846], ["O", 0.3695, 0.5479, 0.4662], ["O", 0.7491, 0.7014, 0.444], ["Sr", 0.9319, 0.9161, 0.9412], ["Al", 0.253, 0.6183, 0.5166], ["O", 0.0006, 0.233, 0.7794], ["O", 0.9851, 0.718, 0.4405], ["Al", 0.0993, 0.1338, 0.7199], ["O", 0.033, 0.5462, 0.0321], ["Al", 0.2858, 0.5965, 0.7622], ["Sr", 0.6722, 0.1851, 0.2296], ["Sr", 0.2976, 0.5771, 0.2708], ["O", 0.0198, 0.7841, 0.6924], ["O", 0.6164, 0.2979, 0.981], ["Sr", 0.8338, 0.8196, 0.6977], ["Sr", 0.0703, 0.9389, 0.2267], ["O", 0.3269, 0.9161, 0.6963], ["O", 0.6066, 0.5828, 0.5819], ["O", 0.565, 0.0459, 0.6692], ["O", 0.0301, 0.0691, 0.6081], ["N", 0.275, 0.2424, 0.9965], ["Al", 0.6606, 0.3419, 0.8482], ["O", 0.515, 0.296, 0.2187], ["O", 0.2131, 0.5624, 0.6416], ["O", 0.1914, 0.6132, 0.8711], ["O", 0.6464, 0.8348, 0.6699], ["O", 0.6959, 0.0354, 0.3451], ["Sr", 0.4614, 0.199, 0.0673], ["Sr", 0.5278, 0.6766, 0.4308], ["Sr", 0.713, 0.1201, 0.9571], ["Sr", 0.6277, 0.9333, 0.5049], ["Sr", 0.1184, 0.1581, 0.4579], ["O", 0.8046, 0.8247, 0.0516], ["O", 0.7742, 0.5972, 0.0907], ["O", 0.1379, 0.7298, 0.2505], ["O", 0.5764, 0.5907, 0.2582], ["Sr", 0.1849, 0.2627, 0.1929], ["N", 0.3806, 0.7106, 0.7286], ["Sr", 0.7731, 0.5484, 0.293], ["Al", 0.3609, 0.8106, 0.5982], ["Sr", 0.3647, 0.266, 0.8026], ["O", 0.5926, 0.736, 0.0661], ["O", 0.1969, 0.4573, 0.1658], ["O", 0.8464, 0.1871, 0.0874], ["O", 0.8039, 0.2077, 0.5542], ["Sr", 0.5965, 0.44, 0.117], ["Al", 0.3934, 0.8439, 0.8051], ["O", 0.1564, 0.573, 0.4236], ["Sr", 0.1556, 0.846, 0.796], ["Sr", 0.8612, 0.0781, 0.4268], ["Al", 0.0555, 0.6259, 0.9155], ["O", 0.5224, 0.8893, 0.8467], ["O", 0.2444, 0.759, 0.5275], ["O", 0.0075, 0.3425, 0.1246], ["Sr", 0.4722, 0.8967, 0.049], ["O", 0.4314, 0.5535, 0.0901], ["N", 0.7519, 0.4572, 0.8409], ["O", 0.8138, 0.6228, 0.6686], ["Sr", 0.5905, 0.6792, 0.7575], ["Al", 0.743, 0.5945, 0.5469], ["O", 0.8778, 0.8388, 0.2842], ["O", 0.7514, 0.9754, 0.8152], ["Al", 0.0567, 0.4788, 0.157], ["O", 0.4063, 0.7454, 0.2065], ["O", 0.0504, 0.7608, 0.9636], ["Sr", 0.2294, 0.3734, 0.544], ["Sr", 0.4701, 0.4617, 0.6398], ["Al", 0.9029, 0.2664, 0.1924], ["Sr", 0.8524, 0.4383, 0.015], ["Al", 0.6202, 0.9446, 0.7563], ["Al", 0.0622, 0.6445, 0.3427], ["Al", 0.8625, 0.7903, 0.4172], ["O", 0.1558, 0.9898, 0.3898], ["O", 0.8058, 0.483, 0.4894], ["N", 0.2202, 0.207, 0.6705], ["Sr", 0.3768, 0.0779, 0.5933], ["Al", 0.7272, 0.7105, 0.015], ["O", 0.7572, 0.6932, 0.8744], ["O", 0.0402, 0.023, 0.0589], ["Sr", 0.6212, 0.2228, 0.6253], ["O", 0.9685, 0.2096, 0.3077], ["N", 0.9824, 0.5466, 0.2649], ["O", 0.2429, 0.2879, 0.374], ["Sr", 0.9528, 0.3916, 0.4092], ["Al", 0.5057, 0.6586, 0.1535], ["Sr", 0.8614, 0.105, 0.7066], ["O", 0.5899, 0.0465, 0.0941], ["O", 0.3287, 0.4607, 0.7913], ["Sr", 0.4262, 0.3463, 0.3754], ["Sr", 0.0706, 0.8842, 0.5343], ["O", 0.316, 0.8605, 0.9226], ["O", 0.4465, 0.2836, 0.5514], ["Sr", 0.9427, 0.7088, 0.1362], ["Sr", 0.111, 0.3912, 0.7642], ["Sr", 0.3079, 0.8725, 0.3352], ["O", 0.0345, 0.4036, 0.5886], ["O", 0.9646, 0.5643, 0.823], ["O", 0.7393, 0.2312, 0.795], ["O", 0.2668, 0.9362, 0.1457]]}, "structure_after_r2scan": {"lattice_angstrom": [[12.482, -0.436, 0.437], [-0.436, 12.114, 0.264], [0.437, 0.264, 12.367]], "sites_fractional": [["O", 0.1202, 0.0398, 0.8292], ["O", 0.8523, 0.8921, 0.5175], ["Sr", 0.2977, 0.4614, 0.9899], ["O", 0.5504, 0.3299, 0.7297], ["Sr", 0.8622, 0.3726, 0.6925], ["Sr", 0.7147, 0.9002, 0.1946], ["Al", 0.7965, 0.5684, 0.8225], ["Sr", 0.0383, 0.1825, 0.9765], ["O", 0.8146, 0.3264, 0.2657], ["Sr", 0.0131, 0.623, 0.6267], ["N", 0.4393, 0.8471, 0.4762], ["Sr", 0.2238, 0.7262, 0.0709], ["Sr", 0.2271, 0.0239, 0.9928], ["O", 0.3581, 0.5641, 0.4821], ["O", 0.7487, 0.6801, 0.4491], ["Sr", 0.9481, 0.9075, 0.9201], ["Al", 0.2525, 0.6467, 0.529], ["O", 0.0124, 0.2288, 0.786], ["O", 0.9803, 0.7242, 0.4511], ["Al", 0.1202, 0.1433, 0.7219], ["O", 0.0131, 0.5571, 0.0441], ["Al", 0.2867, 0.602, 0.7636], ["Sr", 0.6723, 0.1782, 0.2266], ["Sr", 0.2961, 0.5585, 0.2906], ["O", 0.9994, 0.8018, 0.7187], ["O", 0.5663, 0.2552, 0.944], ["Sr", 0.811, 0.8085, 0.7049], ["Sr", 0.0497, 0.9529, 0.2423], ["O", 0.3474, 0.9392, 0.6988], ["O", 0.5903, 0.5764, 0.5953], ["O", 0.5901, 0.0541, 0.6466], ["O", 0.0568, 0.0762, 0.6136], ["N", 0.2626, 0.2448, 0.0041], ["Al", 0.6436, 0.3192, 0.8282], ["O", 0.5328, 0.2933, 0.1923], ["O", 0.2082, 0.5683, 0.6514], ["O", 0.1781, 0.5926, 0.8704], ["O", 0.6269, 0.8292, 0.6812], ["O", 0.7011, 0.0278, 0.3436], ["Sr", 0.4435, 0.1622, 0.0905], ["Sr", 0.5259, 0.6732, 0.4376], ["Sr", 0.7091, 0.1122, 0.9474], ["Sr", 0.6222, 0.9265, 0.5052], ["Sr", 0.1387, 0.1654, 0.4533], ["O", 0.8144, 0.8149, 0.0467], ["O", 0.762, 0.5777, 0.0965], ["O", 0.1199, 0.7589, 0.245], ["O", 0.5275, 0.5642, 0.269], ["Sr", 0.179, 0.2775, 0.1917], ["N", 0.3751, 0.729, 0.7369], ["Sr", 0.7615, 0.5203, 0.2967], ["Al", 0.3626, 0.8269, 0.6063], ["Sr", 0.376, 0.2657, 0.8258], ["O", 0.6029, 0.7373, 0.0927], ["O", 0.1916, 0.4993, 0.1511], ["O", 0.8496, 0.2003, 0.0827], ["O", 0.8481, 0.2137, 0.5365], ["Sr", 0.5933, 0.4313, 0.051], ["Al", 0.3968, 0.8617, 0.8105], ["O", 0.1627, 0.6132, 0.4289], ["Sr", 0.1673, 0.848, 0.7841], ["Sr", 0.8628, 0.0688, 0.4145], ["Al", 0.045, 0.6231, 0.9165], ["O", 0.5174, 0.9247, 0.8529], ["O", 0.2271, 0.7807, 0.5721], ["O", 0.0135, 0.3511, 0.1303], ["Sr", 0.4744, 0.8874, 0.0531], ["O", 0.4528, 0.5526, 0.0537], ["N", 0.728, 0.4385, 0.8693], ["O", 0.8035, 0.599, 0.6764], ["Sr", 0.5597, 0.658, 0.7692], ["Al", 0.7276, 0.5736, 0.559], ["O", 0.873, 0.8415, 0.2909], ["O", 0.7519, 0.9756, 0.8038], ["Al", 0.0502, 0.4919, 0.1648], ["O", 0.3868, 0.7256, 0.1885], ["O", 0.0594, 0.7605, 0.9559], ["Sr", 0.2081, 0.4059, 0.524], ["Sr", 0.4524, 0.432, 0.6161], ["Al", 0.9142, 0.2545, 0.1963], ["Sr", 0.8616, 0.4253, 0.0164], ["Al", 0.6216, 0.9548, 0.7486], ["Al", 0.0584, 0.6591, 0.3481], ["Al", 0.8583, 0.7843, 0.4245], ["O", 0.1619, 0.9975, 0.387], ["O", 0.7676, 0.4499, 0.5074], ["N", 0.2388, 0.2395, 0.6682], ["Sr", 0.4019, 0.1088, 0.5901], ["Al", 0.7259, 0.7007, 0.0245], ["O", 0.7347, 0.6814, 0.881], ["O", 0.0416, 0.0028, 0.0598], ["Sr", 0.6566, 0.2445, 0.582], ["O", 0.994, 0.1783, 0.2845], ["N", 0.9794, 0.5493, 0.282], ["O", 0.2554, 0.3369, 0.3527], ["Sr", 0.9264, 0.3747, 0.4273], ["Al", 0.4964, 0.6439, 0.1519], ["Sr", 0.875, 0.108, 0.6942], ["O", 0.6039, 0.0344, 0.1029], ["O", 0.346, 0.4753, 0.7916], ["Sr", 0.4544, 0.3666, 0.3411], ["Sr", 0.0655, 0.8922, 0.5423], ["O", 0.3102, 0.8561, 0.9291], ["O", 0.49, 0.2742, 0.4997], ["Sr", 0.9419, 0.7174, 0.1412], ["Sr", 0.131, 0.3939, 0.7639], ["Sr", 0.3084, 0.8828, 0.3196], ["O", 0.0283, 0.4225, 0.5921], ["O", 0.9424, 0.5587, 0.8393], ["O", 0.7386, 0.2282, 0.7744], ["O", 0.3327, 0.9859, 0.1453]]}, "run_times": ["r²SCAN and HSE06 on the channel's crystal in our DFT code (8 atoms): 44 s on 16 vCPUs (Intel Xeon).", "melt and quench of the insulator on the channel with PET-MAD, 10 runs (237 atoms): 472 to 1,606 s each on 16 vCPUs (AMD EPYC, Intel Xeon).", "r²SCAN relaxation of the stack in our DFT code, 10 runs (237 atoms): 484 to 1,150 s each on 16 vCPUs (AMD EPYC, Intel Xeon).", "melt, quench and vibrations of the glass with PET-MAD, on its energy's gradient, 6 runs (111 atoms): 2,372 to 3,263 s each on 4 vCPUs (AMD EPYC, Intel Xeon).", "r²SCAN relaxation of the glass in our DFT code, 6 runs (111 atoms): 110 to 718 s each on 16 vCPUs (AMD EPYC, Intel Xeon).", "levels of the glass in our DFT code, once with HSE06 and twice with dielectric-dependent PBE0, 6 runs (111 atoms): 264 to 877 s each on 16 vCPUs (AMD EPYC, Intel Xeon)."]}